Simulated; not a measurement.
{"material": "amorphous SiO₂/largely crystalline HfO₂ with an oxide layer of 50% Cs and 50% Tl", "family": "dipole layers between amorphous silica and largely crystalline hafnia", "design": {"dopant": "Tl", "codopant": "Cs", "share": 50}, "added_cations_1e14_per_cm2": {"Cs": 3.63, "Tl": 3.63}, "method": "Learned potentials made this structure. NEP89 quenched the two films, and PET-MAD relaxed them, and then, with every mass set to 25 u, melted the middle of the stack at 5000 K, held it at 3200 K for 4.5 ps, cooled it to 1400 K in 9 ps and then to 100 K, and relaxed it. r²SCAN at 500 eV (PAW, Γ point, dipole correction) then relaxed it for up to 12 steps, towards 0.12 eV/Å. Atoms tagged 0 stayed where the potentials put them, and those tagged 2 moved as one body. The undoped stacks' and crystalline oxides' values were calculated beforehand in the DFT code, with the same PAW files. A threshold shift is the vacuum step of a blank, which is the same stack with a layer of HfO₂, less this stack's.", "check_against_measurements": "This method missed its check: for six elements, differences between mean shifts were 0.32 V off, where 0.25 was allowed and predicting no change gives 0.44. That supports a large change's direction, and not its size. The other quantities are unchecked. No measured shift was compared for Cs. No measured shift was compared for Tl.", "limits": "There is no silicon channel, gate metal or fixed charge, and the layer was put at the interface by hand. The potentials have no explicit long-range electrostatics. PET-MAD's energies favour large dipoles more than r²SCAN's do, so it probably exaggerates differences between layers. The slab's free faces can set its gap. The melt's height is fixed by an assumed volume for each oxide, which the added thickness mostly repeats.", "note": "This is one small glass. Its step scatters from glass to glass by 0.6 to 1.2 V, depending on the layer, so only the mean of many is a prediction. A state's shares are as the DFT code divides it among the atoms, and another division would give other shares.", "zero_of_the_shifts": "The blank only adds HfO₂ to HfO₂, which should shift nothing, yet its vacuum step lies 0.26 ± 0.05 V from that of the stack with no layer, for an unknown cause. So the zero of these shifts is unsure by about that much, and those from the blank were mostly more negative than the measured ones.", "threshold_shift_of_all_cells_V": {"mean": -1.722, "standard_error": 0.103, "cells": 122, "mean_from_the_stack_with_no_layer": -1.457}, "r2SCAN": {"vacuum_step_hafnia_less_silica_eV": 0.266, "slab_gap_eV": 3.18, "highest_filled_state_shares": {"O": 0.62, "Si": 0.01, "Hf": 0.03, "Tl": 0.33, "Cs": 0.01}, "lowest_empty_state_shares": {"O": 0.42, "Si": 0.1, "Hf": 0.02, "Tl": 0.4, "Cs": 0.06}, "threshold_shift_V": -2.127, "largest_force_left_eV_per_angstrom": 0.091, "dopants": {"Cs": {"effective_coordination_number": 6.33, "oxygen_bond_angstrom": 3.138, "share_of_its_oxygens_on_Si": 0.65, "share_of_its_oxygens_on_Hf": 0.38}, "Tl": {"effective_coordination_number": 2.88, "oxygen_bond_angstrom": 2.529, "share_of_its_oxygens_on_Si": 0.23, "share_of_its_oxygens_on_Hf": 0.85}}, "Si_O_Si_bridges": 46, "oxygens_on_one_Si": 4, "O_O_bonds": 0}, "structure_from_the_learned_potentials": {"cell_angstrom": [10.5, 10.5, 30.0], "elements": "O O O O Si O Si O O O O O Si O O Si Si Si O Si Si O O O Si O Si O O Si O O O Si O O O O O Si Si O O Si O O O O O Si Si O O O O O O Si Si O Si O O O Si Si O O Si O O Si O Hf Hf O O O O O O O O O O O O Hf O O Hf Hf O O O Hf Hf O O Hf O Hf Hf O Hf Hf Hf Hf O O Hf O Hf O O O O O O O O O O Hf O O O O Hf Hf Hf Hf O O O O Hf O Hf O O Hf O O O Tl Tl Tl O Cs Cs Cs Cs O Tl O", "tags": "010011110010000101000110111100010010000011101100100010111111000110101101212112222211122112221222111211121121112222121111211121222112122222212111111111111111", "positions_angstrom": [[7.958, 3.794, 7.848], [6.182, 8.638, 10.27], [5.118, 6.359, 5.548], [9.864, 5.05, 6.298], [2.819, 9.919, 9.678], [0.468, 2.94, 9.672], [3.334, 3.21, 11.585], [7.0, 7.476, 12.493], [9.252, 0.925, 8.0], [0.346, 1.408, 5.867], [3.428, 1.593, 12.146], [6.62, 9.999, 7.862], [1.799, 3.466, 8.811], [5.679, 4.941, 7.637], [5.818, 0.955, 5.689], [10.49, 7.511, 12.49], [1.825, 1.175, 6.544], [6.063, 8.707, 11.934], [1.164, 7.209, 6.755], [4.845, 2.131, 6.24], [5.746, 4.946, 6.004], [6.511, 3.566, 9.901], [7.123, 2.24, 12.168], [1.703, 10.051, 6.55], [0.791, 1.457, 10.194], [6.801, 10.102, 12.437], [7.915, 6.29, 11.908], [7.237, 4.839, 12.108], [5.318, 7.782, 7.878], [0.31, 5.913, 7.329], [3.46, 8.271, 6.203], [2.374, 4.167, 12.333], [8.858, 8.914, 9.029], [5.643, 9.071, 8.811], [0.98, 1.58, 11.776], [2.117, 8.838, 8.629], [7.311, 4.863, 5.54], [4.976, 3.59, 5.488], [1.847, 2.175, 7.832], [2.095, 8.552, 7.03], [9.347, 7.47, 9.631], [9.898, 8.828, 13.317], [7.926, 0.61, 10.327], [9.296, 1.217, 6.37], [9.32, 6.346, 12.742], [3.049, 3.498, 9.875], [4.357, 10.012, 9.129], [9.771, 6.56, 8.355], [8.174, 6.587, 10.332], [6.4, 3.652, 8.321], [5.002, 7.804, 6.278], [8.697, 2.614, 5.794], [10.44, 7.724, 10.831], [8.28, 0.032, 5.821], [10.387, 0.148, 10.056], [9.149, 0.745, 12.862], [4.894, 3.649, 11.862], [8.997, 10.494, 9.279], [7.8, 0.775, 11.938], [1.391, 7.096, 13.055], [6.719, 10.214, 6.225], [3.318, 1.574, 5.966], [5.481, 2.404, 7.75], [1.369, 0.036, 13.591], [10.2, 10.362, 13.787], [8.514, 4.124, 6.352], [2.227, 0.899, 9.632], [6.064, 8.851, 5.6], [6.445, 3.561, 11.498], [4.62, 8.544, 12.507], [1.253, 4.799, 8.062], [2.164, 0.558, 12.234], [6.302, 2.303, 22.688], [9.323, 0.695, 17.308], [7.766, 2.3, 24.081], [10.134, 0.65, 20.892], [2.422, 4.107, 20.279], [1.048, 5.803, 22.691], [1.049, 9.307, 22.688], [1.051, 2.306, 22.698], [9.024, 9.316, 22.49], [3.813, 7.557, 24.447], [3.263, 2.056, 15.908], [7.786, 4.126, 20.661], [10.268, 3.945, 20.79], [6.619, 4.048, 24.51], [3.776, 9.317, 22.492], [8.735, 2.307, 20.393], [9.806, 2.333, 18.485], [3.811, 4.055, 24.458], [5.189, 7.551, 22.982], [7.771, 5.8, 24.08], [4.965, 4.069, 20.802], [1.374, 7.556, 24.5], [9.027, 2.304, 22.499], [5.183, 0.553, 22.98], [3.573, 3.161, 17.396], [7.352, 6.068, 19.164], [2.458, 7.498, 20.026], [10.433, 0.556, 22.983], [4.946, 0.541, 20.878], [5.94, 7.6, 18.81], [3.552, 9.199, 20.427], [6.624, 7.551, 24.506], [3.531, 5.819, 20.443], [6.247, 0.485, 19.16], [7.771, 9.304, 24.077], [3.371, 1.99, 20.363], [7.083, 2.406, 19.084], [2.129, 2.208, 18.627], [2.521, 5.803, 24.077], [6.298, 9.302, 22.692], [2.52, 2.304, 24.085], [9.058, 4.055, 24.454], [7.682, 0.556, 20.588], [1.367, 0.553, 24.509], [7.435, 0.425, 17.363], [2.069, 4.557, 17.469], [4.951, 7.544, 20.873], [4.734, 9.382, 18.803], [9.058, 0.552, 24.455], [9.809, 7.591, 20.772], [4.583, 1.859, 18.746], [9.047, 5.717, 20.298], [6.616, 0.553, 24.506], [2.401, 0.287, 20.394], [3.809, 0.556, 24.454], [1.37, 4.057, 24.512], [10.436, 7.556, 22.978], [6.229, 4.255, 19.244], [9.079, 9.492, 20.327], [10.435, 4.052, 22.986], [7.319, 8.958, 19.38], [9.026, 5.806, 22.494], [9.063, 7.557, 24.447], [3.778, 5.801, 22.494], [2.52, 9.308, 24.075], [3.776, 2.308, 22.5], [5.183, 4.049, 22.985], [10.213, 5.485, 18.69], [6.3, 5.799, 22.695], [0.864, 3.791, 18.957], [5.98, 7.508, 16.892], [5.466, 3.932, 17.314], [2.496, 9.698, 11.302], [3.086, 8.306, 14.31], [2.395, 0.119, 17.128], [1.282, 7.192, 17.835], [9.868, 9.742, 18.418], [0.865, 4.248, 14.5], [5.817, 1.364, 14.917], [3.178, 6.524, 10.785], [8.552, 7.674, 15.936], [9.877, 0.195, 15.35], [4.796, 5.856, 15.878], [4.69, 5.862, 18.862]]}, "structure_after_r2SCAN": {"cell_angstrom": [10.5, 10.5, 30.0], "elements": "O O O O Si O Si O O O O O Si O O Si Si Si O Si Si O O O Si O Si O O Si O O O Si O O O O O Si Si O O Si O O O O O Si Si O O O O O O Si Si O Si O O O Si Si O O Si O O Si O Hf Hf O O O O O O O O O O O O Hf O O Hf Hf O O O Hf Hf O O Hf O Hf Hf O Hf Hf Hf Hf O O Hf O Hf O O O O O O O O O O Hf O O O O Hf Hf Hf Hf O O O O Hf O Hf O O Hf O O O Tl Tl Tl O Cs Cs Cs Cs O Tl O", "tags": "010011110010000101000110111100010010000011101100100010111111000110101101212112222211122112221222111211121121112222121111211121222112122222212111111111111111", "positions_angstrom": [[7.958, 3.794, 7.848], [6.169, 8.618, 10.26], [5.118, 6.359, 5.548], [9.864, 5.05, 6.298], [2.821, 9.907, 9.676], [0.471, 2.929, 9.666], [3.318, 3.156, 11.592], [6.897, 7.381, 12.453], [9.252, 0.925, 8.0], [0.346, 1.408, 5.867], [3.448, 1.53, 12.119], [6.62, 9.999, 7.862], [1.799, 3.466, 8.811], [5.679, 4.941, 7.637], [5.818, 0.955, 5.689], [10.459, 7.422, 12.43], [1.825, 1.175, 6.544], [6.051, 8.687, 11.924], [1.164, 7.209, 6.755], [4.845, 2.131, 6.24], [5.746, 4.946, 6.004], [6.495, 3.54, 9.892], [7.079, 2.185, 12.145], [1.703, 10.051, 6.55], [0.792, 1.447, 10.202], [6.892, 10.021, 12.397], [7.866, 6.247, 11.856], [7.218, 4.787, 12.076], [5.318, 7.782, 7.878], [0.31, 5.913, 7.329], [3.46, 8.271, 6.203], [2.35, 4.096, 12.343], [8.858, 8.914, 9.029], [5.643, 9.071, 8.811], [1.035, 1.58, 11.77], [2.117, 8.838, 8.629], [7.311, 4.863, 5.54], [4.976, 3.59, 5.488], [1.847, 2.175, 7.832], [2.095, 8.552, 7.03], [9.324, 7.456, 9.619], [9.792, 8.754, 13.128], [7.866, 0.621, 10.258], [9.296, 1.217, 6.37], [9.276, 6.272, 12.663], [3.044, 3.477, 9.873], [4.357, 10.012, 9.129], [9.771, 6.56, 8.355], [8.124, 6.588, 10.288], [6.4, 3.652, 8.321], [5.002, 7.804, 6.278], [8.697, 2.614, 5.794], [10.454, 7.642, 10.774], [8.28, 0.032, 5.821], [10.346, 0.167, 10.088], [9.187, 0.74, 12.71], [4.871, 3.622, 11.854], [8.98, 10.494, 9.276], [7.793, 0.747, 11.877], [1.339, 7.014, 13.027], [6.719, 10.214, 6.225], [3.318, 1.574, 5.966], [5.481, 2.404, 7.75], [1.302, -0.098, 13.499], [10.144, 10.252, 13.628], [8.514, 4.124, 6.352], [2.197, 0.867, 9.596], [6.064, 8.851, 5.6], [6.416, 3.514, 11.489], [4.616, 8.662, 12.528], [1.253, 4.799, 8.062], [2.172, 0.5, 12.241], [5.848, 1.747, 22.234], [8.895, 0.251, 16.984], [7.312, 1.745, 23.626], [9.68, 0.105, 20.436], [1.978, 3.578, 19.862], [0.594, 5.248, 22.237], [0.595, 8.752, 22.233], [0.597, 1.751, 22.243], [8.57, 8.761, 22.036], [3.358, 7.001, 23.992], [2.811, 1.621, 15.437], [7.336, 3.596, 20.206], [9.817, 3.422, 20.349], [6.165, 3.493, 24.056], [3.322, 8.762, 22.037], [8.269, 1.77, 19.975], [9.356, 1.87, 18.105], [3.357, 3.499, 24.003], [4.734, 6.996, 22.527], [7.317, 5.244, 23.625], [4.525, 3.508, 20.333], [0.92, 7.0, 24.045], [8.573, 1.748, 22.044], [4.728, -0.002, 22.526], [3.135, 2.65, 16.956], [6.929, 5.534, 18.693], [2.043, 6.932, 19.536], [9.979, 0.001, 22.528], [4.503, -0.01, 20.413], [5.496, 7.044, 18.34], [3.114, 8.635, 19.973], [6.17, 6.996, 24.052], [3.114, 5.264, 19.992], [5.808, -0.078, 18.692], [7.317, 8.749, 23.622], [2.942, 1.431, 19.907], [6.624, 1.853, 18.649], [1.671, 1.697, 18.192], [2.067, 5.248, 23.622], [5.844, 8.747, 22.237], [2.065, 1.749, 23.631], [8.604, 3.5, 23.999], [7.242, -0.006, 20.113], [0.913, -0.002, 24.055], [7.016, -0.113, 16.912], [1.648, 4.062, 17.054], [4.517, 6.988, 20.41], [4.293, 8.817, 18.337], [8.604, -0.003, 24.001], [9.369, 7.04, 20.324], [4.117, 1.264, 18.248], [8.605, 5.188, 19.844], [6.162, -0.002, 24.051], [1.974, -0.272, 19.907], [3.355, 0.001, 23.999], [0.916, 3.502, 24.057], [9.982, 7.001, 22.524], [5.808, 3.724, 18.791], [8.64, 8.935, 19.88], [9.981, 3.497, 22.531], [6.896, 8.398, 18.887], [8.572, 5.25, 22.04], [8.609, 7.002, 23.993], [3.324, 5.246, 22.04], [2.066, 8.752, 23.621], [3.322, 1.753, 22.045], [4.729, 3.494, 22.531], [9.786, 4.976, 18.234], [5.846, 5.244, 22.24], [0.428, 3.294, 18.552], [5.561, 6.95, 16.421], [5.05, 3.378, 16.839], [2.49, 9.669, 11.273], [3.112, 8.077, 14.374], [2.001, -0.395, 16.839], [0.948, 6.595, 17.324], [9.451, 9.239, 17.992], [0.423, 3.832, 14.166], [5.476, 1.054, 14.66], [3.196, 6.49, 10.892], [8.194, 7.317, 15.74], [9.728, 0.026, 15.156], [4.481, 5.243, 15.354], [4.276, 5.293, 18.4]]}, "run_times": ["melt and quench of 2 cells with the learned potential PET-MAD, 64 runs (156 atoms): 1,880 to 4,487 s each on 4 vCPUs (AMD EPYC, Intel Xeon).", "r²SCAN relaxation, 124 runs (156 atoms): 123 to 1,184 s each on 16 vCPUs (AMD EPYC, Intel Xeon).", "HSE06 single point, 4 runs (156 atoms): 455 to 1,571 s each on 16 vCPUs (AMD EPYC, Intel Xeon)."]}